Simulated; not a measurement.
{"formula": "Pr3Pd6Sb5", "space_group": "Pmmn", "property": "relaxed structure and formation energy", "method": {"name": "r²SCAN", "program": "our DFT code", "known_error": "On compounds of trivalent lanthanides with 4f in the core in our tests, it missed measured volumes by 1.5% and five formation enthalpies by 0.1 eV per atom on average. Its competing phases and elements may have used any of our builds. Put on one zero, their energies agreed within 0.13 meV per atom in nine of ten, but about one magnetic run in fifty ended in another state."}, "notes": ["A learned potential took the relaxation's first steps, and DFT finished it. No distortion of lower symmetry was looked for, except any that an order of spins or orbitals brings, so the crystal may be unstable against one.", "The values with spin–orbit coupling rest on a further run, with no atom moved. All the others leave it out. The coupling's change in the states at the Fermi level is from a coarse mesh of k-points, which in our tests left it up to 0.06 per eV per atom off.", "The hull is built from a list of measured and predicted phases of these elements, in the same method. Most of those were relaxed by a learned potential and then loosely by DFT, which in a few left the potential's cell as it was.", "The states at the Fermi level are averaged over about 0.1 eV.", "A label such as Pr1 counts that element's sites, in the structure's order.", "The formation energy is relative to double hcp Pr, fcc Pd (ferromagnetic in r²SCAN, unlike the real metal; the moments lower that metal by about 10 meV per Pd atom) and rhombohedral Sb.", "Our list of phases has no other structure of this formula, so none was compared.", "Pr is calculated as trivalent, with its 4f electrons held in the core, so their moment and levels are left out. Its PAW file is pslibrary's, regenerated with an added f projector that was set by agreement with VASP.", "Holding 4f in the core leaves false steps in formation energy from one lanthanide to the next. The energy above the hull mostly cancels these steps. A frozen 4f shell overstates the lanthanides' contraction.", "Its values with spin–orbit coupling are our DFT code's without it, plus the changes that VASP finds in r²SCAN, since our DFT code can't add it with our PAW files that hold 4f electrons in the core."], "structure": {"origin_choice": 2, "cell": {"a": 4.463, "b": 13.489, "c": 10.262}, "sites": [["Pr", "2a", 0.25, 0.25, 0.2434], ["Pr", "4e", 0.25, 0.5774, 0.2468], ["Pd", "2b", 0.25, 0.75, 0.0117], ["Pd", "2b", 0.25, 0.75, 0.4802], ["Pd", "4e", 0.25, 0.0867, 0.9943], ["Pd", "4e", 0.25, 0.5681, 0.6064], ["Sb", "2a", 0.25, 0.25, 0.8402], ["Sb", "4e", 0.25, 0.1225, 0.5207], ["Sb", "4e", 0.25, 0.586, 0.8614]], "relaxed_in": "r²SCAN", "before_relaxation": {"source": "a calculated one from the Materials Project", "space_group": "Pmmn", "origin_choice": 2, "cell": {"a": 4.464, "b": 13.505, "c": 10.254}, "sites": [["Pr", "2a", 0.25, 0.25, 0.2422], ["Pr", "4e", 0.25, 0.5769, 0.2477], ["Pd", "2b", 0.25, 0.75, 0.0127], ["Pd", "2b", 0.25, 0.75, 0.4801], ["Pd", "4e", 0.25, 0.0882, 0.9933], ["Pd", "4e", 0.25, 0.5687, 0.608], ["Sb", "2a", 0.25, 0.25, 0.8387], ["Sb", "4e", 0.25, 0.1217, 0.5195], ["Sb", "4e", 0.25, 0.5855, 0.863]]}}, "values": {"formation_energy_eV_per_atom": -0.957, "energy_above_hull_meV_per_atom": 0, "band_gap_eV": 0.0, "states_at_fermi_level_per_eV_per_atom": 0.43, "unenhanced_sommerfeld_coefficient_mJ_per_K2_per_mol_of_atoms": 1.01, "density_g_per_cm3": 8.98, "volume_Å3_per_atom": 22.06, "magnetic_order_without_4f_moments": "none", "formation_energy_with_spin_orbit_eV_per_atom": -0.949, "band_gap_with_spin_orbit_eV": 0.0, "states_at_fermi_level_with_spin_orbit_per_eV_per_atom": 0.43, "dimensions_of_bonding": 3, "is_polar": false, "nearest_neighbours_Å": {"Pd–Sb": 2.63, "Pd–Pd": 2.77, "Pr–Sb": 3.32}, "neighbours": {"Pr1": "6 Sb at 3.32 Å and 10 Pd at 3.37 to 3.66 Å", "Pr2": "6 Sb (2 at 3.32, 2 at 3.33 and 2 at 3.35 Å) and 8 Pd at 3.33 to 3.69 Å [2 more Sb at 3.90 to 3.96 Å]", "Pd1 and Pd3": "4 Sb at 2.68 to 2.71 Å, 4 Pd at 3.14 to 3.24 Å and 4 Pr at 3.33 to 3.44 Å", "Pd2": "2 Pd at 2.77 Å, 4 Sb at 2.82 Å and 4 Pr (2 at 3.34 and 2 at 3.61 Å)", "Pd4": "4 Sb (1 at 2.63, 2 at 2.69 and 1 at 2.72 Å), 1 Pd at 2.77 Å and 5 Pr (2 at 3.33, 2 at 3.66 and 1 at 3.69 Å) [2 more Pd at 3.62 Å]", "Sb1": "4 Pd (2 at 2.70 and 2 at 2.71 Å) and 4 Pr at 3.35 Å", "Sb2": "5 Pd (2 at 2.69, 1 at 2.72 and 2 at 2.82 Å) and 3 Pr at 3.32 Å [1 more Pr at 3.90 Å]", "Sb3": "5 Pd (1 at 2.63, 2 at 2.68 and 2 at 2.70 Å) and 4 Pr (2 at 3.32 and 2 at 3.33 Å) [1 more Pr at 3.96 Å]"}, "shortest_distances_of_other_pairs_Å": {"Sb–Sb": 3.44}, "lowest_mixture_of_other_formulas": [{"formula": "PrPd3Sb2", "space_group": "C2/m", "share_of_atoms": 0.429, "formation_energy_eV_per_atom": -0.844, "structure_is_from": "Alexandria"}, {"formula": "PrPdSb", "space_group": "F-43m", "share_of_atoms": 0.429, "formation_energy_eV_per_atom": -1.211, "structure_is_by_analogy": true}, {"formula": "PdSb", "space_group": "P6_3/mmc", "share_of_atoms": 0.143, "formation_energy_eV_per_atom": -0.429, "structure_is_from": "the Materials Project"}], "energy_above_that_mixture_meV_per_atom": -15}, "notes_on_the_results": {"notes": ["The relaxed crystal is itself among the listed phases, one from the Materials Project, and the Materials Project or the COD lists a sample in its space group.", "No lower state came from starting with parallel spins."]}, "run_times": {"relaxation_and_ground_state": ["The learned potential PET-OMat, first guess at the structure, which DFT may not use (28 atoms): 8 s on 4 vCPUs (Intel Xeon).", "Our DFT code, r²SCAN single point (28 atoms, 16 k-points, spin-polarised): 47 s on 4 vCPUs (AMD EPYC).", "Our DFT code, r²SCAN single point, 4 runs (28 atoms): from 13 s (60 k-points, light settings) to 30 s (144 k-points) on 16 vCPUs, summing to 86 s.", "Our DFT code, r²SCAN relaxation (28 atoms, 72 k-points, 6 steps): 48 s on 16 vCPUs (Intel Xeon).", "Our DFT code, r²SCAN single point with band energies (28 atoms, 72 k-points, bands at 102 k-points): 58 s on 16 vCPUs (Intel Xeon)."]}}